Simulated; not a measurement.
{"formula": "PdP2", "space_group": "C2/c", "property": "Seebeck coefficient against doping and temperature", "of": {"carriers": "holes"}, "method": {"name": "Boltzmann equation at a constant relaxation time, on HSE06's bands with spin–orbit coupling", "program": "The DFT code and BoltzTraP2 26.3.1", "known_error": "In our tests on 16 doped crystals with gaps under 1 eV in r²SCAN, it missed 66 measured coefficients by 20 μV/K in the median, and nine in ten by under 70. Our tests had bands that were fitted to HSE06's levels at fewer k-points."}, "notes": ["Each mass is that of one parabolic band with as many holes and the same conductivity or Seebeck coefficient. Those are of the holes alone, and count the undoped crystal's own among them.", "While one sign of carrier conducts, the coefficient depends on how the relaxation time changes with energy, and not on its length. The second set of values has scattering in proportion to the density of states, which in doped crystals missed measurements by more, nearly always falling short, and sometimes had the wrong sign.", "The highest power factor is sought among the dopings of 10¹⁷ to 10²¹ per cm³ that give the coefficient the carriers' own sign, and leave the Fermi level within 0.5 eV of the gap.", "Doping only moves the Fermi level in the static crystal's bands, which is crude at 10²¹ per cm³. Phonon drag and polarons are left out, and whether the crystal can be so doped or so heated isn't calculated."], "caution": "Some of these results are doubtful; see the notes after them.", "values": {"net_doping_per_cm3": [1e+18, 1e+19, 1e+20, 1e+21], "seebeck_coefficient_microvolt_per_K": {"300 K": [616, 418, 224, 63], "600 K": [692, 494, 296, 114], "900 K": [453, 532, 338, 147]}, "seebeck_coefficient_with_scattering_by_density_of_states_microvolt_per_K": {"300 K": [589, 391, 200, 46], "600 K": [664, 468, 271, 94], "900 K": [-73, 490, 313, 127]}, "seebeck_coefficient_by_axis_microvolt_per_K": {"best conducting": {"300 K": [620, 422, 228, 68], "600 K": [698, 500, 303, 121], "900 K": [504, 539, 344, 152]}, "second": {"300 K": [610, 412, 217, 53], "600 K": [679, 481, 283, 97], "900 K": [655, 518, 321, 130]}, "third": {"300 K": [669, 471, 278, 97], "600 K": [753, 559, 360, 161], "900 K": [-301, 560, 406, 207]}}, "conductivity_over_relaxation_time_1e18_per_ohm_m_s": {"300 K": [0.045, 0.45, 4.5, 43], "600 K": [0.044, 0.44, 4.4, 43], "900 K": [0.058, 0.43, 4.3, 41]}, "conductivity_over_relaxation_time_by_axis_1e18_per_ohm_m_s": {"best conducting": {"300 K": [0.068, 0.68, 6.9, 70], "600 K": [0.07, 0.7, 7.0, 71], "900 K": [0.091, 0.7, 7.0, 70]}, "second": {"300 K": [0.064, 0.64, 6.3, 54], "600 K": [0.058, 0.58, 5.7, 50], "900 K": [0.06, 0.52, 5.2, 46]}, "third": {"300 K": [0.0028, 0.028, 0.3, 5.6], "600 K": [0.0045, 0.045, 0.47, 6.5], "900 K": [0.022, 0.062, 0.61, 7.6]}}, "undoped_seebeck_coefficient_microvolt_per_K": {"600 K": -371, "900 K": -228}, "undoped_seebeck_coefficient_with_scattering_by_density_of_states_microvolt_per_K": {"600 K": -778, "900 K": -499}, "undoped_seebeck_coefficient_by_axis_microvolt_per_K": {"best conducting": {"600 K": -599, "900 K": -361}, "second": {"600 K": -487, "900 K": -346}, "third": {"600 K": 659, "900 K": 388}}, "undoped_conductivity_over_relaxation_time_1e18_per_ohm_m_s": {"600 K": 0.0011, "900 K": 0.048}, "undoped_conductivity_over_relaxation_time_by_axis_1e18_per_ohm_m_s": {"best conducting": {"600 K": 0.0019, "900 K": 0.078}, "second": {"600 K": 0.00091, "900 K": 0.041}, "third": {"600 K": 0.00052, "900 K": 0.025}}, "undoped_carriers_of_each_sign_per_cm3": {"600 K": 7100000000000000.0, "900 K": 3.5e+17}, "fermi_level_below_the_valence_band_top_eV": {"300 K": [-0.12, -0.06, 0.0, 0.14], "600 K": [-0.3, -0.18, -0.05, 0.13], "900 K": [-0.48, -0.31, -0.12, 0.11]}, "conductivity_mass_in_electron_masses": {"300 K": [0.63, 0.63, 0.63, 0.65], "600 K": [0.64, 0.64, 0.64, 0.66], "900 K": [0.66, 0.66, 0.66, 0.68]}, "seebeck_mass_in_electron_masses": {"300 K": [2.6, 2.6, 2.5, 2.1], "600 K": [2.3, 2.3, 2.3, 2.1], "900 K": [2.1, 2.1, 2.1, 2.0]}, "highest_power_factor_over_relaxation_time_1e10_W_per_m_K2_s": {"300 K": 26, "600 K": 59, "900 K": 91}, "doping_at_that_power_factor_per_cm3": {"300 K": 2e+20, "600 K": 6e+20, "900 K": 8e+20}, "seebeck_coefficient_at_that_power_factor_microvolt_per_K": {"300 K": 154, "600 K": 155, "900 K": 162}, "gap_of_these_bands_eV": 0.99}, "structure": {"cell": {"a": 6.894, "b": 5.864, "c": 5.887, "beta": 121.67}, "sites": [["Pd", "4c", 0.25, 0.25, 0], ["P", "8f", 0.1862, 0.1241, 0.334]], "relaxed_in": "r²SCAN", "starting_structure": "a calculated one from the Materials Project"}, "ground_state": {"method": "r²SCAN", "program": "dft", "energy_above_hull_meV_per_atom": 0, "magnetic_order": "none"}, "notes_on_the_results": {"notes": ["HSE06's levels were calculated at every k-point. A rough fit to them, from r²SCAN's bands, served only to choose the first of those k-points.", "The bands have a gap of 0.99 eV, against a gap of 0.56 eV in r²SCAN with spin–orbit coupling.", "Within 0.3 eV of their top, the valence bands have maxima at a point near k = (0.2, 0.41, −0.17) (2 valleys). Here k is in the reciprocal axes of the conventional cell. Valleys with a barrier of under 15 meV between them count as one. Where two bands cross, the interpolation can make the crossing look like a valley.", "The sums count the calculated bands' states within 1.2 eV of the band edges, with BoltzTraP2's limit on the Fermi function's argument (fd._FD_XMAX) set to 60. For the second set, our script finds the mean squared velocity at each energy in bins of 0.005 meV, on up to eight randomly shifted k-meshes.", "BoltzTraP2 interpolated the bands from 637 k-points that symmetry leaves distinct, and misses further points near the edges by about 1 meV. As a check, the sums were repeated with those further points in the interpolation, with other random shifts. That changes the given tables of Seebeck coefficients and conductivities by 1% or less, with a coefficient's size taken as at least 86 μV/K and at most 500.", "The undoped crystal's own electrons and holes change the coefficient by 10 μV/K or more up to 10¹⁸ per cm³ at 900 K, and the second set's often at heavier doping and lower temperature too. Those values hang on the gap, and on giving electrons and holes the same relaxation time.", "The undoped values hang on the gap, and the coefficient above all on the assumption that electrons and holes have the same relaxation time. At 600 K they hold only for a perfect crystal, since a real one's defects can outnumber so few carriers. At 300 K so few carriers cross the gap that they aren't given.", "The values without an axis are for grains of all orientations side by side. In so low a symmetry the axes are the conductivity's principal ones, which are found anew at each doping and temperature. It can conduct under 5% as well along the third as it does at best, so the coefficient there is of little use, and a few carriers of the other sign can set it.", "The remaining notes are on the crystal's structure and ground state.", "At its size, the gap in r²SCAN is typically 20 to 40% too narrow, by our tests, and can be under half the real one."]}, "run_times": {"this_property": ["r²SCAN+SOC single point with band energies, 8 runs (6 atoms, 175 k-points): from 8 s (bands at 23 k-points) to 14 s (bands at 135 k-points) on 16 vCPUs (AMD EPYC), summing to 93 s.", "Gaussian-process model of a hybrid's correction to the bands, 4 runs: 1 to 2 s each on 4 vCPUs (AMD EPYC), summing to 7 s.", "HSE06+SOC single point with band energies, 7 runs (6 atoms, 64 k-points, light settings): from 39 s (bands at 20 k-points) to 9.0 min (bands at 231 k-points) on 16 vCPUs, summing to 23 min.", "BoltzTraP2, band interpolation and Boltzmann transport, 2 runs (6 atoms, 6 bands): 23 s (677 irreducible k-points) and 26 s (637 irreducible k-points) on 4 vCPUs (AMD EPYC).", "BoltzTraP2, band interpolation and search for valleys (6 atoms, 6 bands, 637 irreducible k-points): 11 s on 4 vCPUs (AMD EPYC).", "Together these used 6.5 vCPU-hours."]}}